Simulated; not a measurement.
{"subject": "Diffusion of one Pt adatom at an A step (with a square microfacet) of Ir(111)", "series": ["Adatoms at an A step (with a square microfacet) of Ir(111), in which the adatom changes", "Pt adatoms at an A step (with a square microfacet) of metals' close-packed faces, in which the substrate's metal changes"], "substrate": "The cell has Ir₈₀ and one adatom, in 10.84 × 11.18 Å at 90°, and is 24.3 Å high. It was cut from the fcc crystal (a = 3.834 Å in r²SCAN+rVV10), with close-packed rows along x, and its lowest 40 atoms are held. The slab is the vicinal (3 2 2) face, whose straight steps have no kinks and lie only four or five rows apart. The clean slab was relaxed in each semilocal method, also from one random shake, which found nothing lower by over 0.02 eV. No other reconstruction was tried, whatever the real face does.", "method": {"r²SCAN+rVV10": "Plane-wave PAW in the DFT code, with a cutoff of 570 eV (the middle of a smooth one), 3 × 3 k-points centred on Γ, Gaussian smearing of 0.15 eV extrapolated to zero, and a dipole correction. Spin is collinear, with a free moment. Each site and saddle is converged to 0.03 eV/Å on DFT's own forces, and each saddle's DFT curvature along its path is negative or nearly zero, unless a doubt says otherwise. Forces had an SCF tolerance of 1e-6 eV an atom, which is looser than the default. Each energy had the default, and the program's search for lower electronic states.", "PBEsol": "Converged in the same way at its own lattice constant (-0.1%), with a cutoff of 420 eV. Its points began at r²SCAN+rVV10's, and it had no search of its own for other sites or paths.", "RPBE": "Converged in the same way at its own lattice constant (+1.4%), with a cutoff of 420 eV. Its points began at r²SCAN+rVV10's, and it had no search of its own for other sites or paths.", "search": "The learned potential PET-MAD-S v1.6.0, corrected to this case's 33 r²SCAN+rVV10 points, proposed the structures. From 18 unlike places it found 8 sites and traced 10 paths between sites, and 5 exchanges with one surface atom, of which DFT followed the lowest if it came within about 0.6 eV of the hops. Every energy here is DFT's, but which sites a saddle joins, and the stability of each point in other directions, rest on that corrected potential.", "left_out": "The energies have no zero-point or thermal part, and no spin–orbit coupling. The cell is neutral, and the surface has no defects but those named."}, "known_errors": ["Against 5 measured barriers along steps, r²SCAN+rVV10's median error is 35% (0.27 eV), and against 10 measured Ehrlich–Schwoebel barriers it is 0.15 eV (120% of their mean size), with 0.68 eV the worst. PBEsol's are 39% and 136%, and RPBE's 30% and 98%. Always guessing the median measured value would err by 18% and 0.05 eV (44%), so both miss our marks. It was noticed afterwards that one measured descent probably counts from a trap at the step's brink. Counted so, r²SCAN+rVV10's median error falls to 0.10 eV (85%), which still misses. Real steps have kinks, at which descent can be easier. On flat faces, mostly of metals, r²SCAN+rVV10's barriers have a median error of 26% against 87 measurements, which misses our mark of 20%.", "Against 26 measured adsorption energies of metal atoms, nearly all on metals, r²SCAN+rVV10's median error is 26% (0.53 eV; always guessing the measured median gives 15%), and it binds too strongly in 21. That misses our mark of 10%.", "A harder search from other starts, begun on another potential, was made for 7 random cases of this sort (1 slower one had not ended, and may do worse). It changed none of 27 barriers by over 0.03 eV, and 1 more had a value in only one of the searches. Rearranged structures are only met by chance, and it met one over 0.1 eV below the usual search's lowest in none of those cases.", "In 4 random cases at steps, one more layer with a finer k-mesh and more vacuum changed barriers by a mean of 0.02 eV (4% of their mean size) and at most 0.05 eV, and adsorption energies by a mean of 0.01 eV (1% or less of their mean size) and at most 0.01 eV. It changed one case's Ehrlich–Schwoebel barriers by more, from +0.09 to -0.06 eV by a hop, and from -0.07 to -0.16 by exchange. Wider terraces weren't tried. "], "meanings": "An adsorption energy is from the clean slab and the free atom, and is negative where the atom binds. The terrace's hop runs along the step, between the first and second rows behind the edge's own. A barrier for descending counts from the lowest site at the brink, or from the terrace's if the brink has none. An Ehrlich–Schwoebel barrier is the descent's saddle less that of the terrace's hop. In an exchange the adatom takes the place of an atom of the edge, and pushes it out to the step's foot. Exchange on the terrace and along the foot isn't covered, though on some (100) faces it is the terrace's easier move.", "energies_eV": {"barrier for hopping on the terrace": {"r²SCAN+rVV10": 0.305, "PBEsol": 0.283, "RPBE": 0.26}, "barrier for hopping along the step's foot": {"r²SCAN+rVV10": 0.872, "PBEsol": 0.912, "RPBE": 0.784}, "barrier for descending by a hop": {"r²SCAN+rVV10": 0.386, "PBEsol": 0.39, "RPBE": 0.287}, "Ehrlich–Schwoebel barrier, by a hop": {"r²SCAN+rVV10": -0.122, "PBEsol": -0.154, "RPBE": -0.233}, "barrier for descending by exchange": {"r²SCAN+rVV10": 0.74, "PBEsol": 0.82, "RPBE": 0.788}, "Ehrlich–Schwoebel barrier, by exchange": {"r²SCAN+rVV10": 0.232, "PBEsol": 0.276, "RPBE": 0.268}, "energy at the step's foot, from the terrace": {"r²SCAN+rVV10": -1.314, "PBEsol": -1.367, "RPBE": -1.041}, "adsorption energy at the step's foot": {"r²SCAN+rVV10": -6.479, "PBEsol": -6.727, "RPBE": -5.252}}, "agreement_between_methods": ["The barrier for hopping along the step's foot spans 0.128 eV among these 3 methods, or 15% of their mean size.", "The adsorption energy at the step's foot spans 1.475 eV among these 3 methods, or 24% of their mean size.", "Of descent by a hop and descent by exchange, descent by a hop is lower in r²SCAN+rVV10, PBEsol and RPBE.", "They agree on the sign of each energy that more than one of them gives."], "rates_per_second": {"about": "At 25, 100, 250 and 400 °C, for crossing one copy of that saddle from the site that its barrier counts from, by transition-state theory with no tunnelling or recrossing. Every method takes r²SCAN+rVV10's prefactors, which treat the adatom alone, on a held slab, as a quantum harmonic oscillator. The prefactors haven't been checked against measurements, and an error of 0.1 eV in a barrier changes a rate 49-fold at 25 °C and 5.6-fold at 400 °C.", "hopping on the terrace": {"prefactor": "1.7e12, 1.7e12, 1.7e12, 1.7e12 (from vibrations of 2.1, 2.1 and 4.7 THz at the site, and 2.6 and 4.6 THz across the saddle)", "r²SCAN+rVV10": "1.2e7, 1.3e8, 1.9e9, 8.8e9", "PBEsol": "2.8e7, 2.5e8, 3.2e9, 1.3e10", "RPBE": "6.8e7, 5.2e8, 5.3e9, 1.9e10", "fastest_over_slowest": "5.8, 4.1, 2.7, 2.2"}, "hopping along the step's foot": {"prefactor": "3.9e12, 3.9e12, 3.9e12, 3.9e12 (from vibrations of 2.8, 2.9 and 4.3 THz at the site, and 2.0 and 4.6 THz across the saddle)", "r²SCAN+rVV10": "7.1e-3, 6.5e0, 1.5e4, 1.1e6", "PBEsol": "1.5e-3, 1.9e0, 6.3e3, 5.7e5", "RPBE": "2.2e-1, 1.0e2, 1.1e5, 5.2e6", "fastest_over_slowest": "1.5e2, 54, 17, 9.1"}, "descending by a hop": {"prefactor": "1.5e12, 1.5e12, 1.5e12, 1.5e12 (from vibrations of 2.0, 2.1 and 4.8 THz at the site, and 2.7 and 4.7 THz across the saddle)", "r²SCAN+rVV10": "4.6e5, 9.5e6, 3.0e8, 2.0e9", "PBEsol": "4.0e5, 8.4e6, 2.7e8, 1.9e9", "RPBE": "2.2e7, 2.1e8, 2.7e9, 1.1e10", "fastest_over_slowest": "55, 25, 9.8, 5.9"}, "descending by exchange": {"prefactor": "1.7e12, 1.7e12, 1.7e12, 1.7e12 (assumed to be that for hopping on the terrace, so these rates may be tenfold off or more)", "r²SCAN+rVV10": "5.2e-1, 1.7e2, 1.3e5, 4.9e6", "PBEsol": "2.3e-2, 1.4e1, 2.1e4, 1.2e6", "RPBE": "8.1e-2, 3.8e1, 4.3e4, 2.1e6", "fastest_over_slowest": "23, 12, 5.9, 4"}}, "sites_and_saddles_in_r²SCAN+rVV10": {"terrace site": {"nearest_neighbours_A": "3 Ir at 2.56", "distance_beyond_the_edge's_row_A": -3.77, "height_over_the_edge's_row_A": 2.09, "most_displaced_atom_of_the_slab": "Ir, by 0.05 Å", "adatom's_Bader_charge_e": -0.15, "adatom's_Hirshfeld_moment_muB": 0.0, "change_in_the_work_function_eV": -0.34, "atoms_around_the_adatom_A": "Pt 0.00 0.00 0.00; Ir 0.00 -1.94 -1.68; Ir 1.38 0.40 -2.12; Ir -1.38 0.40 -2.12; Ir 2.73 -1.91 -1.71; Ir -2.73 -1.91 -1.71; Ir 0.00 2.72 -2.63"}, "saddle on the terrace": {"energy_over_the_terrace_site_eV": 0.305, "nearest_neighbours_A": "2 Ir at 2.49", "distance_beyond_the_edge's_row_A": -3.35, "height_over_the_edge's_row_A": 2.09, "most_displaced_atom_of_the_slab": "Ir, by 0.09 Å", "adatom's_Bader_charge_e": -0.15, "adatom's_Hirshfeld_moment_muB": 0.0, "change_in_the_work_function_eV": -0.31, "adatom's_rough_share_of_the_motion_along_the_path": 0.95, "atoms_around_the_adatom_A": "Pt 0.00 0.00 0.00; Ir -0.77 -1.56 -1.78; Ir 0.66 0.85 -2.25; Ir 1.97 -1.48 -1.76; Ir -2.07 0.79 -2.21; Ir 0.65 -3.72 -1.39; Ir 3.37 0.79 -2.25; Ir -3.46 -1.49 -1.79"}, "site at the brink": {"energy_over_the_terrace_site_eV": -0.202, "nearest_neighbours_A": "2 Ir at 2.54, 1 Ir at 2.57", "distance_beyond_the_edge's_row_A": -0.62, "height_over_the_edge's_row_A": 2.05, "most_displaced_atom_of_the_slab": "Ir, by 0.05 Å", "adatom's_Bader_charge_e": -0.18, "adatom's_Hirshfeld_moment_muB": 0.0, "change_in_the_work_function_eV": -0.36, "atoms_around_the_adatom_A": "Pt 0.00 0.00 0.00; Ir 1.38 -1.05 -1.86; Ir -1.38 -1.05 -1.86; Ir 0.00 1.22 -2.26; Ir 2.74 1.19 -2.30; Ir -2.74 1.19 -2.30"}, "saddle of the descent by a hop": {"energy_over_the_terrace_site_eV": 0.184, "nearest_neighbours_A": "2 Ir at 2.44", "distance_beyond_the_edge's_row_A": 0.6, "height_over_the_edge's_row_A": 1.97, "most_displaced_atom_of_the_slab": "Ir, by 0.11 Å", "adatom's_Bader_charge_e": -0.21, "adatom's_Hirshfeld_moment_muB": 0.0, "change_in_the_work_function_eV": -0.27, "adatom's_rough_share_of_the_motion_along_the_path": 0.99, "atoms_around_the_adatom_A": "Pt 0.00 0.00 0.00; Ir -1.43 0.17 -1.97; Ir 1.43 0.17 -1.97; Ir 0.00 2.39 -2.44; Ir 0.00 0.38 -4.27; Ir -1.36 -1.90 -3.69; Ir 1.36 -1.90 -3.69; Ir 2.72 2.40 -2.46; Ir -2.72 2.40 -2.46"}, "saddle of the descent by exchange": {"energy_over_the_terrace_site_eV": 0.538, "nearest_neighbours_A": "1 Ir at 2.41, 1 Ir at 2.54, 1 Ir at 2.56", "distance_beyond_the_edge's_row_A": -0.29, "height_over_the_edge's_row_A": 1.31, "most_displaced_atom_of_the_slab": "Ir, by 1.48 Å, with its neighbours 1 Ir at 2.39, 1 Pt at 2.41, 1 Ir at 2.42, 1 Ir at 2.82, 1 Ir at 2.83 Å", "adatom's_Bader_charge_e": -0.23, "adatom's_Hirshfeld_moment_muB": 0.04, "cell's_moment_muB": 0.6, "change_in_the_work_function_eV": -0.04, "adatom's_rough_share_of_the_motion_along_the_path": 0.26, "atoms_around_the_adatom_A": "Pt 0.00 0.00 0.00; Ir 1.37 -1.73 -0.96; Ir -0.85 1.74 -1.64; Ir -2.21 -0.51 -1.20; Ir 1.89 1.67 -1.60; Ir -0.84 -0.35 -3.44; Ir 3.42 -0.51 -1.19; Ir 1.86 -0.37 -3.39; Ir 0.47 -2.70 -2.99"}, "site at the step's foot": {"energy_over_the_terrace_site_eV": -1.314, "nearest_neighbours_A": "2 Ir at 2.59, 2 Ir at 2.67, 1 Ir at 2.74", "distance_beyond_the_edge's_row_A": 2.32, "height_over_the_edge's_row_A": 0.03, "most_displaced_atom_of_the_slab": "Ir, by 0.06 Å", "adatom's_Bader_charge_e": -0.18, "adatom's_Hirshfeld_moment_muB": 0.0, "change_in_the_work_function_eV": -0.08, "atoms_around_the_adatom_A": "Pt 0.00 0.00 0.00; Ir 1.40 0.15 -2.18; Ir -1.40 0.15 -2.18; Ir -1.36 2.24 -0.46; Ir 1.36 2.24 -0.46; Ir 0.00 -2.11 -1.75; Ir 0.00 2.47 -2.72; Ir 2.72 -2.13 -1.80; Ir -2.72 -2.13 -1.80"}, "saddle along the step's foot": {"energy_over_the_terrace_site_eV": -0.442, "nearest_neighbours_A": "1 Ir at 2.46, 1 Ir at 2.70, 1 Ir at 2.72, 1 Ir at 2.90", "distance_beyond_the_edge's_row_A": 2.78, "height_over_the_edge's_row_A": 0.01, "most_displaced_atom_of_the_slab": "Ir, by 0.16 Å", "adatom's_Bader_charge_e": -0.16, "adatom's_Hirshfeld_moment_muB": 0.0, "change_in_the_work_function_eV": -0.12, "adatom's_rough_share_of_the_motion_along_the_path": 0.99, "atoms_around_the_adatom_A": "Pt 0.00 0.00 0.00; Ir -0.22 0.64 -2.37; Ir -0.21 2.63 -0.55; Ir 1.14 -1.66 -1.83; Ir -1.54 -1.65 -1.82; Ir 2.53 0.62 -2.25; Ir 2.52 2.70 -0.55; Ir -2.94 0.62 -2.25; Ir -2.93 2.70 -0.56"}}, "clean_surface": {"work_function_eV": {"r²SCAN+rVV10": 5.49, "PBEsol": 5.48, "RPBE": 5.22}}, "free_atom": {"moment_muB": {"r²SCAN+rVV10": 2.0, "PBEsol": 2.0, "RPBE": 2.0}, "has_fractional_occupations_in": ["PBEsol"]}, "run_times": ["r²SCAN+rVV10 relaxation of a bulk metal in the DFT code (1 atoms): 12 s on 8 vCPUs (AMD EPYC).", "r²SCAN+rVV10 relaxation of a clean slab (80 atoms): 1,100 s on 16 vCPUs (AMD EPYC).", "search for sites and paths on the learned potential PET-MAD-S v1.6.0 (81 atoms): 665 s on 8 vCPUs (AMD EPYC).", "r²SCAN+rVV10 single points that steer the search in the DFT code, 7 runs (81 atoms): 23 to 33 s each on one H100.", "search for sites and paths on the learned potential PET-MAD-S v1.6.0, corrected to the DFT points so far, 2 runs (81 atoms): 415 to 599 s each on 8 vCPUs (Intel Xeon).", "r²SCAN+rVV10 points that settle a minimum, and its search for lower states, in the DFT code, 3 runs (81 atoms): 62 to 66 s each on one H100.", "r²SCAN+rVV10 points that settle a saddle, and its search for lower states, in the DFT code, 4 runs (81 atoms): 73 to 132 s each on one H100.", "r²SCAN+rVV10 single point of a clean slab, with the search for lower states, in the DFT code (80 atoms): 826 s on 16 vCPUs (AMD EPYC).", "r²SCAN+rVV10 states of a free atom in the DFT code (1 atoms): 323 s on 8 vCPUs (AMD EPYC).", "r²SCAN+rVV10 single points for the adatom's vibrations in the DFT code, 6 runs (81 atoms): 29 to 35 s each on one H100.", "PBEsol relaxation of a bulk metal in the DFT code (1 atoms): 8 s on 8 vCPUs (AMD EPYC).", "PBEsol relaxation of a clean slab, 2 runs (80 atoms): 39 to 290 s each on 16 vCPUs (AMD EPYC).", "PBEsol single point of a clean slab, with the search for lower states, in the DFT code (80 atoms): 305 s on 16 vCPUs (AMD EPYC).", "PBEsol states of a free atom in the DFT code (1 atoms): 16 s on 8 vCPUs (AMD EPYC).", "PBEsol points that settle a minimum, and its search for lower states, in the DFT code, 3 runs (81 atoms): 38 to 53 s each on one H100.", "PBEsol points that settle a saddle, and its search for lower states, in the DFT code, 4 runs (81 atoms): 39 to 74 s each on one H100.", "RPBE relaxation of a bulk metal in the DFT code (1 atoms): 9 s on 8 vCPUs (AMD EPYC).", "RPBE relaxation of a clean slab, 2 runs (80 atoms): 39 to 423 s each on 16 vCPUs (AMD EPYC).", "RPBE single point of a clean slab, with the search for lower states, in the DFT code (80 atoms): 300 s on 16 vCPUs (AMD EPYC).", "RPBE states of a free atom in the DFT code (1 atoms): 24 s on 8 vCPUs (AMD EPYC).", "RPBE points that settle a minimum, and its search for lower states, in the DFT code, 3 runs (81 atoms): 42 to 51 s each on one H100.", "RPBE points that settle a saddle, and its search for lower states, in the DFT code, 4 runs (81 atoms): 45 to 53 s each on one H100."]}